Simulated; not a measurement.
{"formula": "Ag3CrSe4", "space_group": "P-43m", "property": "magnetic moments under pressure", "method": {"name": "r²SCAN+rVV10, from cells of slightly less and more volume with the shape and atoms relaxed, at 0 K", "program": "dft", "known_error": "In our tests of r²SCAN on three strongly magnetic metals, the net moment's fall with pressure was within 12% of the measured one in two of them, but three times too small in YFe₂, and in 29 crystals whose d ln m/d ln V was 1 or more, another meta-GGA found no magnetic order in half, and typically differed by a factor of two in the rest."}, "notes": ["The remaining notes are on the crystal's structure and ground state.", "Without a U, r²SCAN+rVV10 can turn an insulating sulfide or selenide with moments into a metal, as r²SCAN did GaV₄S₈ in our tests, though most such metals had no gap in HSE06 either.", "r²SCAN+rVV10 can give a metal moments that are too large, or that the real one lacks, and can choose the wrong order."], "caution": "The crystal's structure or ground state is in some doubt; see the notes after the results.", "structure": {"cell": {"a": 6.131}, "sites": [["Ag", "3c", 0, 0.5, 0.5], ["Cr", "1b", 0.5, 0.5, 0.5], ["Se", "4e", 0.2761, 0.2761, 0.2761]], "relaxed_in": "r²SCAN+rVV10", "starting_structure": "a calculated one, made by putting other elements into a structure from the Materials Project or the Crystallography Open Database and relaxing it with the learned potential PET-OMat"}, "values": {"log_moment_slope_with_log_volume": -0.36, "hydrostatic_bulk_modulus_GPa": 22.5}, "ground_state": {"method": "r²SCAN+rVV10", "program": "dft", "energy_above_hull_meV_per_atom": 203, "magnetic_order": "ferromagnetic", "kind_of_order_is_decided_in_this_method": false}, "notes_on_the_results": {"notes": ["With 2% less and more volume (steps of 0.02 in ln V), and the shape and atoms relaxed, in the same magnetic order, the pressure changes by +0.47 and −0.43 GPa, which is a bulk modulus of 22.5 GPa.", "The integral of the spin density's size, which is 0.42 μB per atom, changes by +0.77% when squeezed and by −0.69% when stretched, so d ln m/d ln V is −0.36. The net moment changes by −0.020 and +0.020 μB per formula unit.", "The remaining notes are on the crystal's structure and ground state.", "The magnetic order is undecided, since the orders that were compared may have ended in different structures or states."]}, "run_times": {"this_property": ["r²SCAN+rVV10 relaxation in a fixed cell, 5 runs (8 atoms, 500 k-points, spin-polarised): from 21 s (1 step) to 50 s (4 steps) on 16 vCPUs (AMD EPYC), summing to 2.8 min."]}}